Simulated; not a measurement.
{"formula": "CaCoC2", "space_group": "Amm2", "property": "magnetic moments under pressure", "method": {"name": "r²SCAN, from cells of slightly less and more volume with the shape and atoms relaxed, at 0 K", "program": "dft", "known_error": "In our tests of r²SCAN on three strongly magnetic metals, the net moment's fall with pressure was within 12% of the measured one in two of them, but three times too small in YFe₂, and in 29 crystals whose d ln m/d ln V was 1 or more, another meta-GGA found no magnetic order in half, and typically differed by a factor of two in the rest."}, "notes": ["The remaining notes are on the crystal's structure and ground state.", "r²SCAN puts the magnetic metals Cr, Fe and Co too low in energy beside many of their compounds, so one that has been made can seem unstable, most of all where that element is among its competing phases.", "r²SCAN can give a metal moments that are too large, or that the real one lacks, and can choose the wrong order."], "caution": "Some of these results are doubtful; see the notes after them.", "structure": {"cell": {"a": 3.802, "b": 4.512, "c": 5.86}, "sites": [["Ca", "2a", 0, 0, 0], ["Co", "2b", 0.5, 0, 0.3843], ["C", "4e", 0.5, 0.1496, 0.7015]], "relaxed_in": "r²SCAN", "starting_structure": "a calculated one from the Open Quantum Materials Database"}, "values": {"log_moment_slope_with_log_volume": 1.86, "hydrostatic_bulk_modulus_GPa": 104}, "ground_state": {"method": "r²SCAN", "program": "dft", "energy_above_hull_meV_per_atom": 57, "magnetic_order": "antiferromagnetic"}, "notes_on_the_results": {"notes": ["With 2% less and more volume (steps of 0.02 in ln V), and the shape and atoms relaxed, in the same magnetic order, the pressure changes by +2.15 and −2.01 GPa, which is a bulk modulus of 104 GPa. Each 1% of volume changes a by 0.56%, b by 0.21% and c by 0.22%.", "The integral of the spin density's size, which is 0.35 μB per atom, changes by −4.08% when squeezed and by +3.35% when stretched, so d ln m/d ln V is 1.86.", "Its elastic constants didn't settle whether the structure is mechanically stable, and these results are for it with its symmetry kept.", "The remaining notes are on the crystal's structure and ground state.", "In its magnetic order, a distortion shifts atoms by up to 0.02 Å, which is averaged out in the structure that is given."]}, "run_times": {"this_property": ["r²SCAN relaxation in a fixed cell, 8 runs (16 atoms, 484 k-points, spin-polarised): from 43 s (2 steps) to 64 s (4 steps) on 16 vCPUs (AMD EPYC), summing to 7.1 min."]}}